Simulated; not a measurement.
{"formula": "BaO", "space_group": "Fm-3m", "property": "the elastic constants, and the bulk, shear and Young's moduli", "method": {"name": "small strains, starting from the crystal as relaxed in r²SCAN", "program": "VASP 6.6.1", "run_in": "r²SCAN", "as_run": ["VASP strained the relaxed crystal, in r²SCAN."], "in_general": "The cell is strained slightly along each independent direction, its atoms are relaxed, and the elastic constants are read from the stresses, in the ground state's own method and magnetic order. The moduli are Hill's means for a dense polycrystal at 0 K. They say how a perfect crystal gives at first, and nothing of when it yields or breaks. Our DFT code, VASP or ABINIT gives the forces and stresses, and our own scripts fit the constants to them. Outside our DFT code they also relax the atoms, and they correct VASP's stress for its cutoff."}, "notes": ["VASP strained the relaxed crystal, in r²SCAN."], "structure": {"cell": {"a": 5.545}, "sites": [["Ba", "4a", 0, 0, 0], ["O", "4b", 0.5, 0.5, 0.5]], "relaxed_in": "r²SCAN", "starting_structure": "a measured one from the Crystallography Open Database"}, "values": {"bulk_modulus_in_GPa": 76, "shear_modulus_in_GPa": 37, "Young's_modulus_in_GPa": 96}, "notes_on_the_results": {"notes": ["Elastic constants in GPa (atoms relaxed under strains of about 1%): C₁₁ = 131, C₁₂ = 48.1, C₄₄ = 34.6.", "A polycrystal, by Hill's mean: bulk modulus 75.8 GPa, shear modulus 37.3 GPa, Young's modulus 96.1 GPa, Poisson's ratio 0.29."]}, "run_times": {"this_calculation": ["The learned potential PET-OMat, finite-difference Hessian to precondition DFT's relaxation, 2 runs (2 atoms): 1 s each on 4 vCPUs (AMD EPYC).", "VASP, r²SCAN relaxation in a fixed cell for the elastic constants, 2 runs (2 atoms, 432 k-points, 1 step): 24 to 25 s each on 4 vCPUs (AMD EPYC).", "Together these used 3.4 vCPU-minutes."]}}